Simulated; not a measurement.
{"formula": "La2AgGaS5", "space_group": "Cmc2_1", "property": "lattice thermal conductivity", "of": {"temperature_K": 600}, "method": {"name": "the phonons' Boltzmann equation with three-phonon, four-phonon and isotope scattering, and wave-like tunnelling between branches, on forces from r²SCAN", "program": "The DFT code, phono3py 4.13 and FourPhonon 1.3, with our own scripts for the force constants", "known_error": "In our tests near 300 K, some in PBEsol, crystals that were too anharmonic for this method or had imaginary modes came out at 0.3 to 4 times the measured value."}, "notes": ["The crystal is taken as perfectly ordered, and any mixing of its elements on one kind of site, as in a solid solution, would usually lower the conductivity, and greatly if their masses differ widely.", "An element's sites are numbered in the order in which the structure lists them.", "Wavevectors q are in the reciprocal axes of the conventional cell.", "The remaining notes are on the crystal's structure and ground state.", "r²SCAN puts Cu's and Ag's filled d levels too high, so such a compound's gap is typically 0.6 to 1.1 eV too narrow, and can close."], "caution": "Some of these results are doubtful; see the notes after them.", "structure": {"cell": {"a": 3.954, "b": 17.635, "c": 11.471}, "sites": [["Ag", "4a", 0, 0.2261, 0], ["La", "4a", 0, 0.1215, 0.34], ["La", "4a", 0, 0.128, 0.7231], ["Ga", "4a", 0, 0.4341, 0.5735], ["S", "4a", 0, 0.0409, 0.9701], ["S", "4a", 0, 0.2916, 0.3473], ["S", "4a", 0, 0.3194, 0.6642], ["S", "4a", 0, 0.3674, 0.0266], ["S", "4a", 0, 0.4982, 0.7475]], "relaxed_in": "r²SCAN", "starting_structure": "a calculated one from the Alexandria database"}, "values": {"conductivity_W_per_m_K": null}, "ground_state": {"method": "r²SCAN", "program": "dft", "energy_above_hull_meV_per_atom": 42, "magnetic_order": "none"}, "notes_on_the_results": {"notes": ["The conductivity isn't settled, since at 600 K the calculated widths of its phonons are on average 12.3% of their frequencies, and we trust this perturbation theory only up to 8%. Without four-phonon scattering, whose calculated rates are unsure once they are so high, the mean width would be 7.8%. The fitted force constants give no imaginary phonon.", "The solution itself came to 0.59 W/(m K), as a mean over directions. That and the figures below may be far off, and count as no values. In our tests, crystals that were too anharmonic mostly came out at 0.4 to 0.9 times their measured conductivities, but CuI at 4 times. The force constants were fitted to the forces in 78 randomly displaced supercells, with Born charges found by perturbation theory with r²SCAN.", "By direction, the solution came to 0.81 W/(m K) along a, 0.44 along b and 0.53 along c.", "The heat capacity is 1.83 MJ/(m³ K). In displacements as large as classical thermal motion's, the cubic forces are 27% of the harmonic ones. The strongest bonds set that figure, which says little of a loosely held atom. Over all the modes, most of which carry little heat, the phonons' widths are on average 12.3% of their frequencies, and would be 7.8% without four-phonon scattering. Four-phonon collisions make 27% of the scattering of those that carry the heat.", "Half of the heat is carried by phonons below 35 cm⁻¹, and nine tenths below 146, in a spectrum that reaches 374. Half is carried by free paths of over 2.9 nm, in modes that hold 0.73% of the heat capacity. Half is carried by phonons that are faster than 2.0 km/s, and half by those that live longer than 1.4 ps. These medians follow whichever modes still carry the heat, so more scattering can raise them.", "By frequency, in steps of 25 cm⁻¹ from zero, the shares of the heat are 34, 20, 6, 8, 12, 10, 2, 2 and 1%, with 4% above 225. By branch, counted from the lowest at each wavevector, the first 6 carry 26, 14, 13, 1, 1 and 1%, and the other 48 together 44%.", "These are the 8 modes with the largest shares of the heat on this mesh of 390 wavevectors, each with its number of equivalent wavevectors, its frequency, speed and lifetime, and their joint share: branch 1 at q = (0, 0, 1/5), ×2, 12 cm⁻¹, 2.1 km/s, 42 ps, 5.0%; branch 1 at q = (0, 1/3, 0), ×2, 13 cm⁻¹, 2.1 km/s, 34 ps, 4.6%; branch 3 at q = (0, 1/3, 0), ×2, 24 cm⁻¹, 3.8 km/s, 10 ps, 4.5%; branch 3 at q = (0, 0, 1/5), ×2, 25 cm⁻¹, 3.9 km/s, 10 ps, 4.4%; branch 2 at q = (0, 1/3, 0), ×2, 15 cm⁻¹, 2.3 km/s, 21 ps, 3.7%; branch 1 at q = (1/13, 0, 0), ×2, 15 cm⁻¹, 2.4 km/s, 18 ps, 3.2%; branch 1 at q = (1/13, 0, 1/5), ×4, 19 cm⁻¹, 2.1 km/s, 11 ps, 2.5%; branch 1 at q = (0, 1/3, 1/5), ×4, 17 cm⁻¹, 1.9 km/s, 14 ps, 2.5%. The modes nearest Γ also stand for the longer waves that the mesh misses, so their shares, and those of the lowest frequencies, depend on the mesh. The four-phonon rates are sampled at random, so the lifetime and share of a mode that is scattered mostly that way can be far off.", "It would be 30% higher without four-phonon scattering, the same with one isotope of each element, and 1% lower by relaxation times, which treat every collision as resisting the flow. Tunnelling between modes gives 46% of it, or 0.27 W/(m K), which is left out of the shares of the heat above. Our own correction for the longest sound waves, which phono3py's mesh samples poorly, gives 9% of the conductivity. In grains of 100 nm, whose walls scatter every phonon, it is 0.55 W/(m K), or 93% as much. That includes 0.27 W/(m K) of tunnelling, which was calculated again with the walls' scattering added to the modes' widths. Of the heat in those grains, tunnelling aside, half is carried below 62 cm⁻¹ and nine tenths below 156, and the lowest three branches carry 45%. With tunnelling, the conductivity within such a grain is 0.78 W/(m K) along a, 0.38 along b and 0.48 along c. Tunnelling isn't calculated again for the mean values without four-phonon scattering and with one isotope of each element, but is held at 0.27 W/(m K).", "By the fitted force constants, the lowest optical mode at Γ is 41 cm⁻¹, moving the atoms mostly along c, with 74% of its kinetic energy on Ag and 21% on La (14% on La2); and the lowest mode of the waves that double the cell, at q = (0, 0, 1/2), is 29 cm⁻¹, moving the atoms mostly along b, with 50% of its kinetic energy on La (29% on La2 and 21% on La1), 21% on S and 19% on Ag. Under 40 cm⁻¹ the fit can be off by tens of cm⁻¹, and can hide a weak instability. A mode can be low because its atoms are heavy, so these shares needn't show which atom is held most loosely.", "At 600 K its phonons are strongly damped. Heat then also shifts their frequencies, which is left out, and can change the value by a third or more.", "A separate calculation of its harmonic spectrum, by frozen waves, found no imaginary mode at its own wavevectors."]}, "run_times": {"this_property": ["Drawing of randomly displaced supercells: 1 s on 4 vCPUs (AMD EPYC).", "r²SCAN single point, 82 runs: from 9 s (54 atoms, 2×2×2 k-mesh) to 1.9 min (90 atoms, 2×2×2 k-mesh) on 16 vCPUs, summing to 33 min.", "r²SCAN DFPT permittivity and Born charges with their ground state (18 atoms, 40 k-points, further k-points of its own for the field's response): 40 s on 16 vCPUs (AMD EPYC).", "phono3py and FourPhonon, phonon Boltzmann transport with three-phonon scattering and randomly sampled four-phonon processes, after a fit of force constants to given forces (18 atoms, 390 three-phonon q-points): 3.5 min on 16 vCPUs (AMD EPYC).", "Together these used 9.9 vCPU-hours."]}}